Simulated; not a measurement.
{"formula": "SrY3In4", "space_group": "P4/mmm", "property": "electric field gradients and quadrupole couplings", "method": {"name": "r²SCAN", "program": "dft", "known_error": "In our tests on 74 crystals, 83 quadrupole couplings of various elements lay typically 10% from the measured ones, and within 25% four times in five, though small ones can be far off."}, "notes": ["The gradients are for atoms at rest. Vzz is the tensor's principal value of largest size. A coupling is the size of eQVzz/h, for the isotope's tabulated quadrupole moment Q (Stone, IAEA, INDC(NDS)-0833, 2021). A site's number counts its element's sites in the structure's order.", "Spin–orbit coupling is left out, which can move the gradients at and beside In. In our tests it moved some heavy elements' by next to nothing, and Bi's in Bi₂Se₃ by over half."], "caution": "Some of these results are doubtful; see the notes after them.", "values": {"sites": {"Sr": {"Vzz_1e21_V_per_m2": -0.11, "asymmetry": 0.0, "isotope": "87Sr", "quadrupole_coupling_size_MHz": 0.815, "highest_NQR_line_MHz": 0.136}, "Y1": {"Vzz_1e21_V_per_m2": 2.76, "asymmetry": 0.0}, "Y2": {"Vzz_1e21_V_per_m2": -2.48, "asymmetry": 0.0}, "Y3": {"Vzz_1e21_V_per_m2": 0.84, "asymmetry": 0.0}, "In": {"Vzz_1e21_V_per_m2": -0.98, "asymmetry": 0.89, "Vzz_axis": "at right angles to c", "isotope": "115In", "quadrupole_coupling_size_MHz": 18.3, "highest_NQR_line_MHz": 2.85}}}, "structure": {"cell": {"a": 5.398, "c": 7.654}, "sites": [["Sr", "1a", 0, 0, 0], ["Y", "1b", 0, 0, 0.5], ["Y", "1c", 0.5, 0.5, 0], ["Y", "1d", 0.5, 0.5, 0.5], ["In", "4i", 0, 0.5, 0.2607]], "relaxed_in": "r²SCAN", "starting_structure": "a calculated one from the Alexandria database"}, "ground_state": {"method": "r²SCAN", "program": "dft", "energy_above_hull_meV_per_atom": 48, "magnetic_order": "none"}, "notes_on_the_results": {"notes": ["By Löwdin's projections, In's p orbital along the axis of Vzz holds 0.78 electrons, and the two across it 0.76 each on average. These counts move charge from anions to cations, so they compare only between sites with like neighbours, and to about 0.03 electron. In our tests an imbalance of under 0.2 electron followed the gradient poorly.", "At Sr, Y1, Y2 and Y3, a coarser mesh of k-points may change the gradient by up to a quarter, or by 0.04 × 10²¹ V/m² where it is small.", "Where the asymmetry is near 1, Vzz's sign and axis say little."]}, "run_times": {"this_property": ["r²SCAN single point with electric field gradients (8 atoms, 1,792 k-points): 12 s on 16 vCPUs (AMD EPYC).", "r²SCAN single point with electric field gradients (8 atoms, 864 k-points): 22 s on 4 vCPUs (AMD EPYC).", "r²SCAN single point (8 atoms, 392 k-points): 20 s on 4 vCPUs (AMD EPYC).", "Together these used 6.0 vCPU-minutes."]}}